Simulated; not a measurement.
{"formula": "MgAl2SiN4", "space_group": "I-42m", "property": "point defect", "of": {"defect": "N vacancy"}, "method": {"name": "DD-RSH-CAM supercell at one k-point, with the atoms held where r²SCAN left them after a search in PBEsol, and corrected for its size", "program": "VASP 6.6.1, with our DFT code for the band gap and the permittivities, and pydefect 0.10.1 for the correction", "known_error": "Seven anion vacancies' levels were 0.2 eV from measured ones on average."}, "notes": ["Charges from +3 to −1 were calculated, in a supercell of 80 atoms whose images lie 9.5 Å apart. There, at one mean-value k-point, away from Γ, VASP relaxed 13 defect structures with PBEsol, and then, with r²SCAN, the best at each charge that the defect held. A relaxation stops, often at its first step in the second functional, once it is predicted to gain under 4 meV more in the first or 8 meV in the second, and that gain is counted. One that runs out of steps may have up to 50 meV left. The size correction (after Kumagai and Oba) uses a static permittivity of 7.8 to 8.6 by axis.", "The remaining notes are on the crystal's structure and ground state.", "The gap in r²SCAN is typically 20 to 30% too narrow, by our tests."], "values": {"host_band_gap_eV": 5.5, "stable_charges": [3, 2, 1, 0, -1], "transition_levels": [{"charges": "+3/+2", "above_valence_band_eV": 1.29, "below_conduction_band_eV": 4.21}, {"charges": "+2/+1", "above_valence_band_eV": 1.6, "below_conduction_band_eV": 3.89}, {"charges": "+1/0", "above_valence_band_eV": 4.6, "below_conduction_band_eV": 0.9}, {"charges": "0/-1", "above_valence_band_eV": 5.14, "below_conduction_band_eV": 0.36}]}, "structure": {"cell": {"a": 4.466, "c": 8.417}, "sites": [["Mg", "2a", 0, 0, 0], ["Al", "4d", 0, 0.5, 0.25], ["Si", "2b", 0, 0, 0.5], ["N", "8i", 0.2211, 0.2211, 0.3737]], "relaxed_in": "r²SCAN", "starting_structure": "a calculated one from the Alexandria database"}, "ground_state": {"method": "r²SCAN", "program": "our DFT code", "energy_above_hull_meV_per_atom": 43, "magnetic_order": "none"}, "notes_on_the_results": {"notes": ["VASP then ran DD-RSH-CAM on five of the defect's structures and on the perfect cell, with the atoms held. Those are the states that were stable in r²SCAN or might become so, and the hybrid hasn't tested any other charge. The valence-band top is the perfect cell's highest level, moved by r²SCAN's step from its k-point to the true top, and the gap of 5.5 eV is DD-RSH-CAM's by our DFT code. DD-RSH-CAM's share of exact exchange falls from 100% at short range to 24% at long range, which is the inverse of the crystal's electronic permittivity, and is half way between at 0.3 Å.", "As the Fermi level rises through the gap, the defect's charge goes from +3 to +2, then +1, then 0, then −1. (+3/+2) lies 1.29 eV above the valence-band top and 4.21 eV below the conduction-band bottom. (+2/+1) lies 1.60 eV above the valence-band top and 3.89 eV below the conduction-band bottom. (+1/0) lies 4.60 eV above the valence-band top and 0.90 eV below the conduction-band bottom. (0/−1) lies 5.14 eV above the valence-band top and 0.36 eV below the conduction-band bottom.", "Counting from the valence-band top, the study from r²SCAN's energies, in HSE06's gap of 4.5 eV, has (+3/+2) at 0.65 eV; (+2/+1) at 1.05 eV; (+1/0) at 3.95 eV. That puts (+3/+2) 3.83 eV, (+2/+1) 3.43 eV and (+1/0) 0.54 eV below HSE06's conduction-band bottom.", "At a charge of +3, its nearest Si (at first 1.75 Å away) moves about 0.45 Å outwards, its 2 nearest Al (at first 1.90 Å away) move about 0.45 Å outwards, and its nearest Mg (at first 2.06 Å away) moves about 0.25 Å outwards. At a charge of +2, with one unpaired electron and 55% of the atoms' spin on five N and one Si, its nearest Si (at first 1.75 Å away) moves about 0.25 Å outwards, its 2 nearest Al (at first 1.90 Å away) move about 0.25 Å outwards, and its nearest Mg (at first 2.06 Å away) moves about 0.1 Å outwards. At a charge of +1, its nearest Si (at first 1.75 Å away) moves about 0.05 Å outwards, its 2 nearest Al (at first 1.90 Å away) move about 0.1 Å outwards, and its nearest Mg (at first 2.06 Å away) moves by under 0.05 Å on average. At a charge of 0, with one unpaired electron, its nearest Si (at first 1.75 Å away) moves by under 0.05 Å on average, its 2 nearest Al (at first 1.90 Å away) move by under 0.05 Å on average, and its nearest Mg (at first 2.06 Å away) moves about 0.1 Å inwards. At a charge of −1, its nearest Si (at first 1.75 Å away) moves about 0.05 Å outwards, its 2 nearest Al (at first 1.90 Å away) move about 0.05 Å inwards, and its nearest Mg (at first 2.06 Å away) moves about 0.2 Å inwards."]}, "run_times": {"this_property": ["Our DFT code, r²SCAN DFPT permittivity and Born charges with their ground state (8 atoms, 5×5×5 k-mesh, further k-points of its own for the field's response): 9 s on 4 vCPUs (AMD EPYC).", "Our DFT code, RPA@r²SCAN dielectric matrix at one q-point with its ground state (8 atoms, 9 k-points, 753 empty bands, 150 eV screening cutoff): 12 s on 4 vCPUs (Intel Xeon).", "Our DFT code, DD-RSH-CAM single point (8 atoms, 75 k-points): 9 s on 16 vCPUs (Intel Xeon).", "Our DFT code, DD-RSH-CAM's screened stand-in single point with band energies (8 atoms, 75 k-points, bands at 4 k-points): 24 s on 16 vCPUs (AMD EPYC).", "Our DFT code, r²SCAN single point (8 atoms, 5×5×5 k-mesh): 6 s on 4 vCPUs (AMD EPYC).", "Our DFT code, HSE06 single point with band energies (8 atoms, 75 k-points, bands at 4 k-points): 20 s on 16 vCPUs (AMD EPYC).", "Our DFT code, r²SCAN single point with band energies (8 atoms, 245 k-points, bands at 4 k-points): 7 s on 4 vCPUs (AMD EPYC).", "Our DFT code, r²SCAN DFPT Γ-point phonons, permittivity and Born charges with their ground state (8 atoms, 5×5×5 k-mesh, further k-points of its own for the field's response): 16 s on 4 vCPUs (Intel Xeon 6975P-C).", "pydefect, finite-size charge corrections, 18 runs: 2 to 3 s each on 4 vCPUs (AMD EPYC), summing to 42 s.", "Its runs, timed or not, include those on the perfect crystal, and the semilocal search for the defect's structures."]}}